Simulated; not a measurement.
{"formula": "SrNiPdO4", "space_group": "Imma", "property": "magnetic ground state among collinear orders", "method": {"name": "r²SCAN+U (U = 2.4 eV on Ni)", "program": "dft", "known_error": "On oxides and halides with a U in our tests, it told rightly whether a magnet has a net moment or is an antiferromagnet in 158 of 184, missed measured ordered moments by 0.3 μB on average, and gave an order to 10 of 11 that really have none. Its competing phases and elements may have used one too. Put on one zero, their energies agreed within 0.13 meV per atom in nine of ten, but about one magnetic run in fifty ended in another state."}, "notes": ["The moments are spins alone, and a site's is that within a sphere whose radius is about 0.4 of its atom's shortest bond.", "A label such as O1 counts that element's sites, in the structure's order.", "In our tests on oxides of divalent Mn or Ni, the gap in r²SCAN with a U was mostly too narrow, by up to 1.8 eV."], "caution": "Some of these results are doubtful; see the notes after them.", "structure": {"cell": {"a": 6.095, "b": 6.147, "c": 9.713}, "sites": [["Sr", "4e", 0, 0.25, 0.6364], ["Ni", "4c", 0.25, 0.25, 0.25], ["Pd", "4a", 0, 0, 0], ["O", "8h", 0, 0.0273, 0.208], ["O", "8i", 0.213, 0.25, 0.0241]], "relaxed_in": "r²SCAN+U (U = 2.4 eV on Ni)", "starting_structure": "a calculated one from the Alexandria database"}, "values": {"magnetic_order": "ferromagnetic", "kind_of_order_is_decided_in_this_method": false, "net_moment_μB_per_formula_unit": 2.0, "magnetisation_T": 0.26, "site_moments_μB": {"Ni": 1.69, "O1": 0.08, "O2": 0.04}, "list_of_orders": [{"order": "spins opposed in none of the Ni–Ni pairs at 3.05 Å, half at 5.75 Å and all at 6.15 Å", "energy_meV_per_magnetic_atom": -0.3}, {"order": "spins opposed in none of the Ni–Ni pairs at 3.05 Å, all at 5.75 Å and none at 6.15 Å", "energy_meV_per_magnetic_atom": -0.1}, {"order": "parallel spins", "energy_meV_per_magnetic_atom": 0}, {"order": "spins opposed in half of the Ni–Ni pairs at 3.05 Å, half at 5.75 Å and all at 6.15 Å", "energy_meV_per_magnetic_atom": 0.4}, {"order": "spins opposed in all of the Ni–Ni pairs at 3.05 Å, all at 5.75 Å and none at 6.15 Å", "energy_meV_per_magnetic_atom": 3.4}]}, "ground_state": {"method": "r²SCAN+U", "program": "dft", "energy_above_hull_meV_per_atom": 102}, "notes_on_the_results": {"notes": ["By their coarse meshes of k-points, the list's energies can be several meV off.", "In a separate calculation of its elastic constants at 0 K, a strain lowered the structure's energy, so it came out mechanically unstable. These values are for it undistorted.", "The magnetic order is undecided, since the lowest states are too close to rank with confidence. One of them has opposed spins and no net moment, and the values are for another.", "No state is clearly lower than this one, of those found from nine collinear starts. The list's distances and energies, per Ni, are from rougher runs with fewer k-points, on the structure relaxed from parallel spins. With the full k-points, and relaxed only where that promised a gain, the best other state lies 0.3 meV per Ni lower. That is so slight that parallel spins are shown by convention. The gap depends on the order: in r²SCAN+U and on the same k-points, another state, with opposed spins and no net moment, has a gap that is 0.13 eV wider. In the rougher runs, an opposed order at +0.4 meV per Ni has a gap in r²SCAN+U that is 0.36 eV wider than parallel spins'. The list leaves out further states, from +0.6 up."]}}